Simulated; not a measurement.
{"series": "P in the voids of amorphous alloys that are about half Co", "what_changes": "the other metal", "about": "These values are gathered from the members' own records, and the series may have further members that aren't given here. A pair of members is compared in the methods that have both. The methods disagree on it if two put it in opposite orders, each by more than any stated margin, and it's otherwise too close to tell if one is within that margin. Signs are counted likewise. A percentage is null where the mean size is within the margin. Agreement between methods doesn't show that they're right.", "quantities": [{"quantity": "the mean solution energy of an extra atom that was put into a void, against its element, in eV", "methods_and_checks": ["Plane-wave PAW DFT, on paths that a learned potential proposed, in cells of 100 to 120 atoms that learned potentials quenched. The other methods are single points on them, and PBEsol's and RPBE's are scaled to their own volumes. This missed its check. In 16 scored cases in glasses of metals alone, the main method's mean barrier was on average 48% from the measured activation energy of diffusion (Hahn et al., 1987; Dörner and Mehrer, 1991; Sharma et al., 1994; Faupel et al., 2003; Rigoni et al., 2024), and too low in all, where our mark was 20%. So these single hops' barriers and rates shouldn't be taken for those of long-range diffusion. Changes between guests in one glass were off by a mean of 0.18 eV, or 65% of their measured size, and 8 of the 8 over 0.3 eV had the right sign. Ag's mean barrier in CuZr was 32% over a doubtful measurement that we had set aside beforehand. No solution energy was checked. Sites differ, so in nitrides and carbides a case's mean solution energy has a standard error of about 0.24 eV (34% of its typical size), and its mean barrier one of 0.23 eV (18%). In other hosts those are 0.16 eV (26%) and 0.18 eV (16%)."], "members": [{"member": "amorphous Co₅₀Zr₅₀"}, {"member": "amorphous Co₅₀Ta₅₀"}, {"member": "amorphous Co₅₅W₄₅"}]}, {"quantity": "the mean barrier of the lowest single hop that was found from where it came to rest, in eV", "methods_and_checks": ["Plane-wave PAW DFT, on paths that a learned potential proposed, in cells of 100 to 120 atoms that learned potentials quenched. The other methods are single points on them, and PBEsol's and RPBE's are scaled to their own volumes. This missed its check. In 16 scored cases in glasses of metals alone, the main method's mean barrier was on average 48% from the measured activation energy of diffusion (Hahn et al., 1987; Dörner and Mehrer, 1991; Sharma et al., 1994; Faupel et al., 2003; Rigoni et al., 2024), and too low in all, where our mark was 20%. So these single hops' barriers and rates shouldn't be taken for those of long-range diffusion. Changes between guests in one glass were off by a mean of 0.18 eV, or 65% of their measured size, and 8 of the 8 over 0.3 eV had the right sign. Ag's mean barrier in CuZr was 32% over a doubtful measurement that we had set aside beforehand. No solution energy was checked. Sites differ, so in nitrides and carbides a case's mean solution energy has a standard error of about 0.24 eV (34% of its typical size), and its mean barrier one of 0.23 eV (18%). In other hosts those are 0.16 eV (26%) and 0.18 eV (16%)."], "members": [{"member": "amorphous Co₅₀Zr₅₀"}, {"member": "amorphous Co₅₀Ta₅₀"}, {"member": "amorphous Co₅₅W₄₅"}]}, {"quantity": "the mean energy at that hop's top, against the guest's element, in eV", "methods_and_checks": ["Plane-wave PAW DFT, on paths that a learned potential proposed, in cells of 100 to 120 atoms that learned potentials quenched. The other methods are single points on them, and PBEsol's and RPBE's are scaled to their own volumes. This missed its check. In 16 scored cases in glasses of metals alone, the main method's mean barrier was on average 48% from the measured activation energy of diffusion (Hahn et al., 1987; Dörner and Mehrer, 1991; Sharma et al., 1994; Faupel et al., 2003; Rigoni et al., 2024), and too low in all, where our mark was 20%. So these single hops' barriers and rates shouldn't be taken for those of long-range diffusion. Changes between guests in one glass were off by a mean of 0.18 eV, or 65% of their measured size, and 8 of the 8 over 0.3 eV had the right sign. Ag's mean barrier in CuZr was 32% over a doubtful measurement that we had set aside beforehand. No solution energy was checked. Sites differ, so in nitrides and carbides a case's mean solution energy has a standard error of about 0.24 eV (34% of its typical size), and its mean barrier one of 0.23 eV (18%). In other hosts those are 0.16 eV (26%) and 0.18 eV (16%)."], "members": [{"member": "amorphous Co₅₀Zr₅₀"}, {"member": "amorphous Co₅₀Ta₅₀"}, {"member": "amorphous Co₅₅W₄₅"}]}]}